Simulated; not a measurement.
{"formula": "NaB15", "space_group": "Imma", "property": "relaxed structure and ground state", "method": {"name": "revPBE", "program": "dft", "in_general": "The crystal is relaxed with density functional theory in a plane-wave PAW code, using revPBE, a GGA functional, with spin. DFT starts from a learned potential's guess (PET-MAD or PET-OMat) where that lies near the starting structure, and from the starting structure too where the guess goes far. A few collinear magnetic orders are tried wherever a moment survives, and the relaxation keeps the starting symmetry unless such an order lowers it. All this is at 0 K, for perfectly ordered crystals, without zero-point energy, spin–orbit coupling, a Hubbard U or long-range dispersion forces."}, "values": {"volume_Å3_per_atom": 8.04, "density_g_per_cm3": 2.39, "formation_energy_eV_per_atom": -0.051, "band_gap_eV": 0.0, "magnetic_order": "none"}, "structure": {"cell": {"a": 5.876, "b": 10.349, "c": 8.462}, "sites": [["Na", "4e", 0, 0.25, 0.1614], ["B", "4e", 0, 0.25, 0.7538], ["B", "8h", 0, 0.1016, 0.6525], ["B", "8h", 0, 0.1449, 0.8943], ["B", "8h", 0, 0.1648, 0.4535], ["B", "16j", 0.1607, 0.0475, 0.3346], ["B", "16j", 0.2475, 0.0811, 0.5366]], "relaxed_in": "revPBE", "starting_structure": "a calculated one from the Materials Project", "before_relaxation": {"space_group": "Imma", "cell": {"a": 5.837, "b": 10.263, "c": 8.427}, "sites": [["Na", "4e", 0, 0.25, 0.1617], ["B", "4e", 0, 0.25, 0.7557], ["B", "8h", 0, 0.1026, 0.6514], ["B", "8h", 0, 0.1452, 0.8965], ["B", "8h", 0, 0.1648, 0.4522], ["B", "16j", 0.1605, 0.0471, 0.3343], ["B", "16j", 0.2473, 0.0815, 0.5357]]}}, "notes_on_the_results": {"notes": ["Relaxed NaB₁₅: space group Imma, 32 atoms in the primitive cell, 8.04 Å³ per atom, 2.39 g/cm³", "Neighbours: Na has 16 B at 2.51 to 2.89 Å [4 more B at 3.22 Å]. B1 has 4 B (2 at 1.61 and 2 at 1.76 Å). B2 has 7 B (6 at 1.76 to 1.81 and 1 at 2.09 Å). B3 has 4 B (1 at 1.61, 2 at 1.73 and 1 at 2.09 Å) and 1 Na at 2.51 Å. B4 has 6 B at 1.76 to 1.84 Å and 1 Na at 2.62 Å. B5 has 6 B at 1.77 to 1.89 Å and 2 Na at 2.73 and 2.89 Å. B6 has 6 B at 1.73 to 1.83 Å and 1 Na at 2.84 Å. The shortest Na–Na distance is 3.30 Å.", "Formation energy: −0.051 eV per atom, from bcc Na (space group Im-3m) and α-rhombohedral B (space group R-3m).", "Magnetism: no moments survive from a start with parallel spins.", "Band gap (revPBE): none, as the valence and conduction bands overlap, by at least 0.05 eV. The density of states at the Fermi level, averaged over about 0.1 eV, is under 0.02 per eV per atom."]}, "run_times": {"this_calculation": ["The learned potential PET-MAD, first guess at the structure, which DFT may not use (32 atoms): 14 s on 4 vCPUs (Intel Xeon).", "revPBE single point, 4 runs (32 atoms): from 10 s (45 k-points, light settings) to 22 s (192 k-points) on 4 vCPUs (Intel Xeon), summing to 63 s.", "revPBE single point (32 atoms, 360 k-points): 11 s on 16 vCPUs (Intel Xeon).", "revPBE relaxation (32 atoms, 75 k-points, 8 steps): 6 s on 16 vCPUs (AMD EPYC).", "revPBE single point with band energies, 4 runs (32 atoms, 192 k-points): from 5 s (bands at 15 k-points) to 81 s (bands at 516 k-points) on 16 vCPUs, summing to 1.8 min.", "Together these used 39 vCPU-minutes."]}}